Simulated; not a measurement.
{"formula": "BaSr4H10", "space_group": "R-3m", "property": "orbital make-up of the electronic states", "method": {"name": "r²SCAN, with Löwdin's projections of the states", "program": "our DFT code", "known_error": "In our tests on 61 crystals, our DFT code and VASP agreed within 0.05 eV on a centre and 1 point on a share nine times in ten, but another choice of orbitals often changes a share by 10 to 60% of itself, and typically moves a centre by 0.1 eV, or by 0.3 for an early metal's d and 0.7 for a metal's p."}, "notes": ["Our DFT code projects the states on free atoms' orbitals, made orthogonal by Löwdin's method, and our own script averages over energy, so counts and shares are approximate.", "A shell's centre is the mean energy of the middle 80% of its filled states, over all its element's atoms, and its marks are the means around their 10% and 90% points. Its count includes its share of the bonds, so a formally empty shell has one too.", "Energies are from the valence-band top, and states are counted down to −12 eV, or −17 for Ba 5p. A shell may have gaps between its marks, so its centre is a mean and needn't be a level. Weight in a distant band can pull a mark far out, and the centre too.", "The shares of the highest filled and the lowest empty state are means over any states that are degenerate with them. Those within 0.3 eV can differ, since a flatter band nearby can outweigh that state.", "The rest of the states lies in shells that aren't named, such as most elements' outer s, or in no orbital, as between the atoms. Most metals' empty p shells aren't projected on, so their neighbours' counts and shares take in part of that weight.", "The empty d shells of Ba and Sr are projected on for the shares, and not for the counts.", "The d shells of Ba and Sr are wide enough to take in part of the neighbours' states, so their weight in the filled states can be too high.", "These states are calculated without spin–orbit coupling, which would split Ba 5p.", "The remaining notes are on the crystal's structure and ground state.", "The gap in r²SCAN is typically 20 to 30% too narrow, by our tests."], "structure": {"cell": {"a": 4.212, "c": 51.565}, "sites": [["Ba", "3a", 0, 0, 0], ["Sr", "6c", 0, 0, 0.1992], ["Sr", "6c", 0, 0, 0.4025], ["H", "6c", 0, 0, 0.0531], ["H", "6c", 0, 0, 0.1501], ["H", "6c", 0, 0, 0.2482], ["H", "6c", 0, 0, 0.3533], ["H", "6c", 0, 0, 0.4516]], "relaxed_in": "r²SCAN", "starting_structure": "a calculated one from the Alexandria database"}, "values": {"filled_shells": {"Ba 5p": {"electrons_per_atom": 6.0, "centre_eV": -12.67, "lower_mark_eV": -13.0, "upper_mark_eV": -12.2}, "H 1s": {"electrons_per_atom": 1.6, "centre_eV": -2.16, "lower_mark_eV": -3.2, "upper_mark_eV": -1.4}}, "shares_within_0.3_eV_of_the_valence_band_top_percent": {"H 1s": 90, "Sr 4d": 7, "Ba 5d": 2, "the rest": 1}, "shares_within_0.3_eV_of_the_conduction_band_bottom_percent": {"Ba 5d": 49, "Sr 4d": 42, "H 1s": 1, "the rest": 8}, "shares_of_the_highest_filled_state_percent": {"H 1s": 97, "Sr 4d": 1, "the rest": 2}, "shares_of_the_lowest_empty_state_percent": {"Sr 4d": 47, "Ba 5d": 44, "the rest": 9}}, "ground_state": {"method": "r²SCAN", "program": "our DFT code", "energy_above_hull_meV_per_atom": 39, "magnetic_order": "none"}, "notes_on_the_results": {"notes": ["The highest energy at which Ba 5p holds most of the states is −12.36 eV, and the next band begins 7.60 eV above that."]}, "run_times": {"this_property": ["Our DFT code, r²SCAN single point with density of states, 2 runs (15 atoms, 7×7×7 k-mesh, 15×15×15 k-mesh for the density of states): 47 to 52 s each on 16 vCPUs (Intel Xeon).", "Of these, the runs added for the analysis of the shells (methods run: r²SCAN) used 14 vCPU-minutes.", "Of these, the runs added for the analysis of the band edges (methods run: r²SCAN) used 13 vCPU-minutes.", "A calculation may also rest on runs that weren't added for it."]}}